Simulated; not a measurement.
{"formula": "Hf6FeZn5", "space_group": "Immm", "property": "orbital make-up of the electronic states", "method": {"name": "r²SCAN, with Löwdin's projections of the states", "program": "our DFT code", "known_error": "In our tests on 61 crystals, our DFT code and VASP agreed within 0.05 eV on a centre and 1 point on a share nine times in ten, but another choice of orbitals often changes a share by 10 to 60% of itself, and typically moves a centre by 0.1 eV, or by 0.3 for an early metal's d and 0.7 for a metal's p."}, "notes": ["Our DFT code projects the states on free atoms' orbitals, made orthogonal by Löwdin's method, and our own script averages over energy, so counts and shares are approximate.", "A shell's centre is the mean energy of the middle 80% of its filled states, over all its element's atoms, and its marks are the means around their 10% and 90% points. Its count includes its share of the bonds, so a formally empty shell has one too.", "In our tests against measurement (in arXiv:1505.05245 and arXiv:2007.11150), r²SCAN put the d states of Zn and Cd 1.6 to 3.2 eV too high.", "Energies are from the Fermi level, and states are counted down to −12 eV, or −17 for Hf 5d and Zn 3d. A shell may have gaps between its marks, so its centre is a mean and needn't be a level. Weight in a distant band can pull a mark far out, and the centre too.", "Densities of states are of both spins, and are converged to about 5%, except beside narrow peaks and in dips. Those at the Fermi level are averaged over about 0.1 eV, so beside a steep edge they take in its tail.", "The rest of the states lies in shells that aren't named, such as most elements' outer s, or in no orbital, as between the atoms. Most metals' empty p shells aren't projected on, so their neighbours' counts and shares take in part of that weight.", "These states are calculated without spin–orbit coupling, which would split Hf 5d.", "The remaining notes are on the crystal's structure and ground state.", "r²SCAN puts the magnetic metals Cr, Fe and Co too low in energy beside many of their compounds, so one that has been made can seem unstable, most of all where that element is among its competing phases.", "r²SCAN can give a metal moments that are too large, or that the real one lacks, and can choose the wrong order."], "values": {"filled_shells": {"Hf 5d": {"electrons_per_atom": 3.5, "centre_eV": -2.08, "lower_mark_eV": -5.4, "upper_mark_eV": -0.4}, "Fe 3d": {"electrons_per_atom": 6.8, "centre_eV": -1.93, "lower_mark_eV": -3.1, "upper_mark_eV": -0.9}, "Zn 3d": {"electrons_per_atom": 9.9, "centre_eV": -7.47, "lower_mark_eV": -7.7, "upper_mark_eV": -7.2}}, "states_at_the_fermi_level_per_eV_per_atom": 0.51, "mean_states_per_eV_per_atom_in_ranges_from_the_fermi_level": {"−1.5 to 0 eV": 0.78, "−0.3 to 0 eV": 0.53, "0 to 0.3 eV": 0.5, "0 to 1.5 eV": 0.62}, "shares_at_the_fermi_level_percent": {"Hf 5d": 76, "Fe 3d": 11, "Zn 3d": 1, "the rest": 12}, "states_at_the_fermi_level_per_eV_per_atom_of_its_element": {"Hf 5d": 0.77, "Fe 3d": 0.69, "Zn 3d": 0.012}}, "structure": {"cell": {"a": 4.623, "b": 6.522, "c": 13.861}, "sites": [["Hf", "4g", 0, 0.2426, 0], ["Hf", "8l", 0, 0.2543, 0.3369], ["Fe", "2b", 0, 0.5, 0.5], ["Zn", "2c", 0.5, 0.5, 0], ["Zn", "4i", 0, 0, 0.171], ["Zn", "4j", 0.5, 0, 0.3328]], "relaxed_in": "r²SCAN", "starting_structure": "a guess, made by putting other elements into a known structure and scaling its cell"}, "ground_state": {"method": "r²SCAN", "program": "our DFT code", "energy_above_hull_meV_per_atom": 31, "magnetic_order": "ferrimagnetic"}, "notes_on_the_results": {"notes": ["Within 1.5 eV of the Fermi level the density of states, per eV and atom and averaged over about 0.1 eV, is highest (1.01) at −1.15 eV. It stays above half of that from −2.78 to −0.12 eV, which reaches beyond those 1.5 eV. Within 1.5 eV of the Fermi level it is lowest (0.31) at +0.45 eV."]}, "run_times": {"this_property": ["Our DFT code, r²SCAN single point with density of states (12 atoms, 8×8×8 k-mesh, 15×15×15 k-mesh for the density of states, spin-polarised): 2.2 min on 16 vCPUs (AMD EPYC)."]}}